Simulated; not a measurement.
{"property": "binding energies and charge levels of a defect pair", "host": "silicon", "formula": "Si", "space_group": "Fd-3m", "defect": "B on a site of Si next to C on a site of Si", "symbol": "B_Si–C_Si", "method": "The defects' values and the gaps are calculated by DFT, and not measured. The main ones are the hybrid HSE06's, with r²SCAN's beside them where those were obtained. The program is the DFT code, a plane-wave PAW code, at 420 eV, with one mean-value k-point in each supercell. In every functional the cell is held at r²SCAN's lattice, and the host's sites and the distances between them are r²SCAN's. At each charge r²SCAN relaxed many starts in the small cell (sites, bonds made or broken, spins and random moves), and the best of those in the main cell. HSE06 then relaxed the best few at the charges that might be stable, with further starts where a carrier might settle on one atom. In the main cell the lowest states' energies add r²SCAN's change from that k-point to a 2×2×2 mesh. Charged cells have Kumagai and Oba's correction (Phys. Rev. B 89, 195205), by our own code, with the static permittivity. Band edges are the perfect crystal's in the same functional, a hybrid's from a coarse mesh plus r²SCAN's change to a fine one, and they aren't shifted to the measured gap. As a check of the size, r²SCAN's lowest structures were relaxed again in the large cell. There is no spin–orbit coupling, dispersion term or vibrational energy. Each run's spin is collinear and fixed. Open shells with no net spin were tried only on dangling bonds in a covalent crystal, or where some moments had turned over by themselves. Holes on separate anions were mostly tried only with parallel spins, so their net spin is undecided.", "known_error": "Against 60 measured levels of pairs, most of them in Si and none a deep one in an oxide, this method's HSE06 missed by 0.09 eV on average and by at most 0.42, so close levels or spins may be in the wrong order, and 14 of the 60 came out metastable or at or beyond a band's edge. Against 18 measured binding energies HSE06 missed by 0.21 eV on average and by at most 0.74, nearly always binding too strongly. Other functionals' values weren't checked against measurements. Levels in wide-gap oxides and nitrides are probably less sure, since they move with the share of exact exchange. The large cell moved about 95% of r²SCAN's levels and bindings by 0.09 eV or less, though it tends to move a layered host's further. Searching 61 defects again, with three times the random moves, found a lower state in HSE06 for 5 of them, by 0.2 to 0.5 eV, and at 7 of 183 stable charges.", "definitions": "The two parts are nearest neighbours of their kinds of site, and an interstitial lies beside its partner or on an atom beside it. A binding energy is the separate parts' energy less the pair's, so it's positive where they attract. At a fixed charge the parts share it in the cheapest way that their counted states allow, which may leave a hole (h⁺) or an electron (e⁻) to the crystal. At a given Fermi level each has its own stable charge, and electrons come and go at that level. A neutral defect is the lowest of its neutral state and its charged ones with their carriers given to the crystal, at the band's edge or self-trapped. Each charge has the lowest sites, shape and spin that were found for it, so a level may join states on unlike sites. Levels are thermodynamic. Stable charges, structures and unlabelled values are HSE06's. A level at or just beyond an edge is of a localised state, and may lie inside the real gap, above all where HSE06's is too narrow. Another functional's values are for the same charges, from its own valence band, and may lie outside its own gap. They're left out where no such state was obtained in it, or its lowest isn't counted. A state isn't counted if a carrier has over 30% of its weight spread on the far half of the atoms, so shallow, hydrogen-like levels are missing, and such a donor or acceptor shows as charged across the gap. Nor is one in which the host breaks down at an extreme charge, by joining its anions with more holes than the parts bring or by further atoms leaving their sites, though most that have a milder charge's shape do count, as do most pairs with v_O at +2. Such states weren't searched in full. A state's energy is its cell's less the perfect cell's, with its electrons exchanged at the valence band's top and no reservoir for its atoms. Its nearest atoms are in Å from its middle. An atom's moment is the spin in its share of the cell, which can be a neighbour's dangling bond's. A small v is a vacancy.", "notes_with_values_in_HSE06_unless_they_name_another_method": [], "band_gap_eV": {"HSE06": 1.14, "r2SCAN": 0.77}, "binding_energies": {"at_fixed_charge": [{"reaction": "B_Si(-1) + C_Si(0) → B_Si–C_Si(-1)", "binding_eV": {"HSE06": -0.75, "r2SCAN": -0.75, "r2SCAN_in_the_large_cell": -0.73}}], "by_fermi_level_in_HSE06": [{"fermi_level": "the valence band's top", "reaction": "B_Si(-1) + C_Si(0) → B_Si–C_Si(-1)", "binding_eV": {"HSE06": -0.75}}, {"fermi_level": "mid-gap", "reaction": "B_Si(-1) + C_Si(0) → B_Si–C_Si(-1)", "binding_eV": {"HSE06": -0.75}}, {"fermi_level": "the conduction band's bottom", "reaction": "B_Si(-1) + C_Si(0) → B_Si–C_Si(-1)", "binding_eV": {"HSE06": -0.75}}], "between_neutral_defects_in_HSE06": {"binding_eV": {"HSE06": -0.75}, "with_their_carriers_in_the_crystal": ["B_Si–C_Si(-1)", "B_Si(-1)"]}, "further_apart_in_r2SCAN": {"charge": -1, "about": "Some pairings beyond nearest neighbours, on the nearest pair's kinds of site, each relaxed once at its spin, with no search. A negative energy means that it's bound more strongly.", "pairings": [{"sites_apart_Å": 3.85, "energy_above_the_nearest_pair_eV": {"r2SCAN": -0.59}}, {"sites_apart_Å": 4.52, "energy_above_the_nearest_pair_eV": {"r2SCAN": -0.76}}, {"sites_apart_Å": 5.45, "energy_above_the_nearest_pair_eV": {"r2SCAN": -0.73}}]}}, "stable_charges_in_HSE06": [-1], "charge_transition_levels": [], "parts_alone": {"B_Si": {"stable_charges_in_HSE06": [-1], "charge_transition_levels": []}, "C_Si": {"stable_charges_in_HSE06": [0], "charge_transition_levels": []}}, "states": [{"method": "HSE06", "charge": 1, "stable_for_fermi_levels_eV": null, "net_spin_μB": 0, "structure": "One B lies 0.51 Å from a 4-fold site of Si, with 3 Si at 2.04 Å. One C lies 0.51 Å from a 4-fold site of Si, with 3 Si at 1.90 Å. Those two atoms are 3.38 Å apart.", "energy_eV": {"HSE06": 869.559}, "of_which_Kumagai_Oba_correction_eV": 0.006}, {"method": "HSE06, with r²SCAN's change to the finer mesh in its energy", "charge": 0, "stable_for_fermi_levels_eV": null, "net_spin_μB": 1, "structure": "One B lies 0.54 Å from a 4-fold site of Si, with 3 Si at 2.04 Å. One C lies 0.52 Å from a 4-fold site of Si, with 3 Si at 1.91 Å. Those two atoms are 3.42 Å apart. Its largest moments, in μB, are 0.53 on C.", "energy_eV": {"HSE06": 869.497}, "of_which_Kumagai_Oba_correction_eV": 0}, {"method": "HSE06, with r²SCAN's change to the finer mesh in its energy", "charge": -1, "stable_for_fermi_levels_eV": [0.0, 1.14], "net_spin_μB": 0, "structure": "One C lies on a 4-fold site of Si, with 1 B at 1.80 Å and 3 Si at 2.01 to 2.02 Å. One B lies 0.38 Å from a 4-fold site of Si, with 1 C at 1.80 Å and 3 Si at 2.16 Å. Those two atoms are 1.80 Å apart.", "energy_eV": {"HSE06": 869.24}, "of_which_Kumagai_Oba_correction_eV": 0.154, "nearest_atoms": ["C 0.52 0.52 0.52", "B -0.52 -0.52 -0.52", "Si 1.73 -0.55 1.73", "Si -0.55 1.73 1.73", "Si 1.72 1.73 -0.55", "Si 0.49 -1.87 -1.86", "Si -1.87 0.49 -1.86", "Si -1.87 -1.87 0.49"]}], "search": {"charges_tried": [-3, -2, -1, 0, 1, 2, 3], "r2SCAN_relaxations_in_the_small_cell": 318, "r2SCAN_relaxations_in_the_main_cell": 16, "HSE06_relaxations": 4}, "host_crystal": {"lattice": "relaxed in r²SCAN", "primitive_cell_Å": ["0.0000 2.7221 -2.7221", "-2.7221 -2.7221 0.0000", "0.0000 2.7221 2.7221"], "atoms_Å": ["Si -2.0415 0.6805 -2.0416", "Si -0.6805 2.0416 2.0416"], "static_permittivity_in_r2SCAN_xx_yy_zz": [11.7, 11.7, 11.7], "supercells": {"small": {"atoms": 64, "nearest_image_Å": 10.9}, "main": {"atoms": 216, "nearest_image_Å": 16.3, "matrix": [[-3, -6, -3], [-3, 0, 3], [-3, 0, -3]], "k_point": [0.23, -0.23, -0.25]}, "large": {"atoms": 512, "nearest_image_Å": 21.8}}}, "run_times": ["search of many r²SCAN relaxations, four at a time, in the small cell, 10 runs (64 atoms): 269 to 787 s each on 16 vCPUs (AMD EPYC).", "r²SCAN relaxation, in the main cell, 20 runs: 69 to 337 s each on 8 vCPUs (AMD EPYC).", "HSE06 band edges, in the primitive cell (2 atoms): 7 s on 32 vCPUs (AMD EPYC).", "r²SCAN band edges, in the primitive cell, 2 runs (2 atoms): 6 to 14 s each on 32 vCPUs (AMD EPYC).", "HSE06 relaxation, in the main cell, 5 runs: 7 to 23 s each on one H100.", "r²SCAN single point, in the main cell on 2×2×2 k-points, 12 runs: 87 to 261 s each on 16 vCPUs (AMD EPYC).", "r²SCAN single point, in the main cell, 3 runs: 43 to 125 s each on 8 vCPUs (AMD EPYC).", "r²SCAN relaxation, in the large cell: 113 s on 32 vCPUs (AMD EPYC).", "r²SCAN relaxation, in the large cell, 2 runs: 8 to 9 s each on one H100."]}